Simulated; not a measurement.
{"defect": "La in place of Al", "place": "2.8 Å from the electrode's outer plane at interface 1", "stack": "amorphous Al₂O₃ between Ru(0001) electrodes", "series": ["La in place of the oxide's cation, in a stack of amorphous Al₂O₃ between Ru(0001) electrodes, by its depth", "Impurities in place of the oxide's cation at interface 1, in a stack of amorphous Al₂O₃ between Ru(0001) electrodes, by the element", "La in place of the oxide's cation at the interface, for amorphous Al₂O₃ between electrodes, by the electrode"], "model": "The clean cell has 215 atoms and an area of 95 Å², with sides of 9.8 and 9.8 Å. It repeats the electrode and the oxide with no vacuum, so it's a shorted capacitor with two interfaces, whose outer planes of metal are 18.9 Å apart. The electrode is 5 atomic planes of hcp Ru(0001). It has r²SCAN's lattice. The oxide has its exact formula, with no further oxygen for the electrode. So thin a glass lies partly in layers along the electrodes. The learned potential PET-MAD melted the oxide and cooled it over 19 ps to its bulk's density, with springs that kept the electrode whole and the layers from mixing. r²SCAN took the lowest of 3 such stacks, tried 14 local disturbances on it (none of the last round lowered it by over 0.06 eV), and relaxed its atoms and period. It is one model, and a real interface has many structures. A barrier comes from a straight line through the oxide's inner potentials, extended towards the metal, though in a glass they can bend. ", "method": "Plane-wave PAW DFT, with waves that fade out about a cutoff of 510 eV and end at 561, a shifted 2×2×1 k-mesh and 0.2 eV of Gaussian smearing, extrapolated to none. The meta-GGA r²SCAN relaxed all the atoms. The screened hybrid HSE06, the meta-GGA LAK and the GGA PBEsol are single points on its structures. Each functional's last run had a search for lower electronic states, and a free spin unless a note says otherwise. A hybrid gives the oxide the widest gap of these, and is the least suited to the metal. The learned potential PET-MAD relaxed 11 starts at this site. r²SCAN relaxed 3 of the resulting forms. Before r²SCAN's lowest form was chosen, another learned potential relaxed 64 distortions of the best so far, and r²SCAN relaxed 3 of the new forms that it gave. The lattice is the clean stack's. Every formation energy includes r²SCAN's step to a 4×4×1 mesh, which is −0.04 eV. The oxide's band edges are its bulk's in the same functional, lined up by the potential at its inner atoms. A glass's lie in the tails of its bands. The cell is neutral, so any charge on the defect comes from the electrodes, whose Fermi level sets it. Every value is for this cell's 10.5 × 10¹³ defects per cm², with no correction to a lone defect. Inside the oxide that density favours smaller charges, lowers a positive defect's levels and raises a negative one's. No value has vibrations or temperature.", "known_errors": "Against 10 measured barriers for electrons, in stacks with stoichiometric interfaces, HSE06 was 1.34 eV off on average (42% of their size), mostly too low. That failed our check, as it did no better between like cases than predicting no change. Against 8 measured barriers for electrons, in stacks with oxidised interfaces, HSE06 was 0.80 eV off on average (25% of their size), mostly too low. That failed our check, as it did no better between like cases than predicting no change. A defect's shift of the barrier had the measured sign in 9 of 9 cases in HSE06, as a median over sites, though 7 of those medians were under 0.1 eV. No formation energy or size of a shift was checked. Where this model's barriers differ from a real gate's, a defect inside the oxide can take another charge there, and its energy differs by about its charge times that. In r²SCAN, doubling the cell's area (at one k-point) lowered the formation energies of charged defects inside the oxide by 0.07 to 0.21 eV in HfO₂ (four cases, averaging 3.5% of their mean size) and by 0.4 to 0.5 eV in SiO₂ (three, 23%). It moved two in amorphous Al₂O₃ by −0.1 and +0.7 eV, the second of which had rebuilt the small cell's glass, and two at an interface by up to 0.06 eV. A harder search, from other random starts, agreed within 0.02 eV in 22 of 23 sampled cases, and lowered one O vacancy in a glass by 1.4 eV (23%). Both used only PET-MAD. Further starts from another learned potential lowered 5 of 50 cases by over 0.1 eV, by a median of 0.4 eV (19%) and up to 4.8, and the method says whether this case had those. No search annealed, so a lower form can still be missed, above all in a glass.", "notes": ["In r²SCAN Al209 has left its site, 3.5 Å from the electrode's outer plane at interface 1, in the amorphous Al₂O₃, for a place 1.9 Å away and 2.1 Å from the electrode's outer plane at interface 1. So the values are of the defect together with that rearrangement.", "The barrier's shift is this form's, and not the defect's in general. In r²SCAN another form is 0.07 eV higher, and at this cell's density shifts it by +0.27 eV instead of −0.01.", "With a free spin HSE06 makes a false magnet of this electrode (0.30 μB on its average atom), so its values here have no spin.", "In LAK the spins of far atoms differ from the clean stack's, which adds noise to that energy."], "conventions": "A formation energy exchanges atoms with double hcp La and fcc Al. A solid element has its r²SCAN structure and no spin, and a hybrid's energy for a metal is a doubtful zero. Edges and peaks count from the Fermi level, and the near atoms' places from the defect, with z rising through the oxide from interface 1 to 2. The barrier runs from the Fermi level to the oxide's conduction edge. The bands' shift fades towards a far electrode because the two are shorted. The barrier's shift follows that of the bands back to the nearer interface, and a positive one raises the electrode's effective work function. A peak is one in the density of Kohn–Sham states on the oxide's atoms near the defect, between −5 and +2.8 eV, and isn't a charge transition level. An orbital of both spins that lay wholly on those atoms would count as two states.", "the_site_in_the_clean_stack_in_r²SCAN": [{"atom": "Al153", "bonds_angstrom": ["O 1.76", "O 1.85", "O 1.89", "Ru 2.59", "Ru 2.91"], "bader_charge": 2.27}], "agreement_of_the_functionals": {"formation_energy": "the same sign in all, with a spread of 0.35 eV, or 104% of its mean size", "shift_of_the_barrier": "within 0.02 eV of zero in all, with a spread of 0.03 eV"}, "relaxed_structure": {"r²SCAN": {"bonds_angstrom": {"La216": {"O149": 2.27, "O166": 2.36, "O97": 2.39, "O103": 2.63, "O143": 2.9, "Ru69": 3.13, "Ru70": 3.42}}, "new_bonds_between_host_atoms_angstrom": {"Ru61–Al209": 2.54, "Ru73–O149": 2.12, "O173–Al207": 1.96, "O201–Al209": 1.88}, "broken_bonds_angstrom": {"O97–Al209": 3.8, "Al115–O173": 2.56, "O149–Al160": 2.67, "O161–Al163": 2.75, "O173–Al209": 3.71}, "largest_move_of_a_host_atom_angstrom": {"within 5 Å": 1.91, "beyond": 0.51}, "near_atoms_angstrom": {"La216": [0.0, 0.0, 0.0], "O149": [-2.1, 0.47, -0.72], "O166": [-0.26, -1.97, 1.28], "O97": [-0.83, 0.37, 2.21], "O103": [-0.57, 2.46, -0.74], "O143": [1.89, 0.96, 1.99], "Ru69": [1.08, 0.67, -2.86], "Al126": [-0.96, -1.27, 2.76], "Ru73": [-1.68, 0.05, -2.75], "Al180": [0.27, 1.55, 2.85], "Al209": [2.36, -0.66], "O173": [0.49, 2.93, 1.67], "Ru70": [0.27, -1.92, -2.82], "Al137": [0.38, 3.62, 0.06], "Al79": [0.37, -3.55, 1.19], "Al207": [2.63, 1.4], "Ru72": [-0.78, 2.64, -2.85]}}}, "other_minima_without_the_electronic_search": {"r²SCAN": [{"eV_higher": 0.07, "bonded_to": "five O and two Ru"}, {"eV_higher": 0.52, "bonded_to": "five O and two Ru"}, {"eV_higher": 0.6, "bonded_to": "four O and three Ru"}, {"eV_higher": 0.68, "bonded_to": "four O and three Ru"}]}, "electrons": {"HSE06": {"those_edges_as_the_layer_of_defects_shifts_them_eV": {"valence": -2.86, "conduction": 2.57}, "peaks_that_it_adds_in_that_gap": "none found", "bader_electrons_gained_by_the_electrode": 0.08, "bader_charges": {"La216": 2.08, "O149": -1.35, "O166": -1.65, "O103": -1.58, "O143": -1.7, "Ru69": -0.21}, "their_changes_from_the_clean_stack": {"O149": 0.36, "O166": 0.09, "O97": 0.09, "O103": -0.01, "O143": 0.01, "Ru69": -0.21}, "shift_of_the_oxide's_bands_eV_by_distance_from_that_interface": {"4 Å": 0.17, "7 Å": -0.01, "10 Å": -0.05, "13 Å": -0.04, "15 Å": -0.04}}, "LAK": {"those_edges_as_the_layer_of_defects_shifts_them_eV": {"valence": -2.32, "conduction": 2.16}, "peaks_that_it_adds_in_that_gap": "none found", "bader_electrons_gained_by_the_electrode": 0.05, "bader_charges": {"O149": -1.35, "O166": -1.66, "O97": -1.64, "O103": -1.6, "O143": -1.71, "Ru69": -0.19}, "their_changes_from_the_clean_stack": {"O149": 0.37, "O166": 0.09, "O97": 0.09, "O103": 0.0, "O143": 0.01, "Ru69": -0.18}, "spin_on_the_near_atoms_muB": 0.03, "shift_of_the_oxide's_bands_eV_by_distance_from_that_interface": {"4 Å": 0.13, "7 Å": -0.03, "10 Å": -0.06, "13 Å": -0.06, "15 Å": -0.05}}, "r²SCAN": {"those_edges_as_the_layer_of_defects_shifts_them_eV": {"valence": -2.18, "conduction": 2.19}, "peaks_that_it_adds_in_that_gap": "none found", "bader_electrons_gained_by_the_electrode": 0.07, "bader_charges": {"O149": -1.33, "O166": -1.65, "O103": -1.58, "O143": -1.71, "Ru69": -0.2}, "their_changes_from_the_clean_stack": {"O149": 0.39, "O166": 0.1, "O97": 0.1, "O103": -0.01, "O143": 0.01, "Ru69": -0.2}, "spin_on_the_near_atoms_muB": 0.0, "shift_of_the_oxide's_bands_eV_by_distance_from_that_interface": {"4 Å": 0.15, "7 Å": -0.02, "10 Å": -0.06, "13 Å": -0.05, "15 Å": -0.05}}, "PBEsol": {"those_edges_as_the_layer_of_defects_shifts_them_eV": {"valence": -1.85, "conduction": 1.77}, "peaks_that_it_adds_in_that_gap": "none found", "bader_electrons_gained_by_the_electrode": 0.1, "bader_charges": {"La216": 1.95, "O149": -1.27, "O166": -1.6, "O97": -1.59, "O103": -1.54, "O143": -1.67, "Ru69": -0.19}, "their_changes_from_the_clean_stack": {"O149": 0.4, "O166": 0.1, "O97": 0.11, "O103": -0.02, "O143": 0.02, "Ru69": -0.19}, "spin_on_the_near_atoms_muB": 0.0, "shift_of_the_oxide's_bands_eV_by_distance_from_that_interface": {"4 Å": 0.16, "7 Å": -0.02, "10 Å": -0.05, "13 Å": -0.05, "15 Å": -0.05}}}, "run_times": ["search of the defect's forms with the learned potential PET-MAD (215 atoms): 294 s on 16 vCPUs (AMD EPYC).", "relaxation with r²SCAN, 8 runs (215 atoms): 51 to 430 s each on 16 vCPUs (AMD EPYC, AMD EPYC 9755, Intel Xeon, Intel Xeon 6975P-C).", "single point with r²SCAN, 4 runs (215 atoms): 232 to 1,237 s each on 16 vCPUs (AMD EPYC, Intel Xeon 6975P-C).", "relaxations with a learned potential, and not DFT (215 atoms): 11 s on one shared H100.", "single point with HSE06 (215 atoms): 897 s on one H200.", "single point with HSE06 (215 atoms): 46 s on one H100.", "single point with HSE06 (215 atoms): 2,086 s on 32 vCPUs (AMD EPYC 9755).", "single point with LAK, 2 runs (215 atoms): 1,353 to 6,724 s each on 16 vCPUs (AMD EPYC, Intel Xeon Platinum 8488C).", "single point with PBEsol, 2 runs (215 atoms): 260 to 634 s each on 16 vCPUs (AMD EPYC, Intel Xeon 6975P-C)."]}